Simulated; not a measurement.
{"formula": "Cs2Pt(SeO3)2", "space_group": "C2/m", "property": "orbital make-up of the electronic states", "method": {"name": "r²SCAN, with Löwdin's projections of the states", "program": "our DFT code", "known_error": "In our tests on 61 crystals, our DFT code and VASP agreed within 0.05 eV on a centre and 1 point on a share nine times in ten, but another choice of orbitals often changes a share by 10 to 60% of itself, and typically moves a centre by 0.1 eV, or by 0.3 for an early metal's d and 0.7 for a metal's p."}, "notes": ["Our DFT code projects the states on free atoms' orbitals, made orthogonal by Löwdin's method, and our own script averages over energy, so counts and shares are approximate.", "A shell's centre is the mean energy of the middle 80% of its filled states, over all its element's atoms, and its marks are the means around their 10% and 90% points. Its count includes its share of the bonds, so a formally empty shell has one too.", "What a shell has below the lowest energy that is counted, as in the 2s bands of N, O and F, is left out, so its count can be short.", "Energies are from the valence-band top, and states are counted down to −12 eV, or −17 for Cs 5p. A shell may have gaps between its marks, so its centre is a mean and needn't be a level. Weight in a distant band can pull a mark far out, and the centre too.", "The shares of the highest filled and the lowest empty state are means over any states that are degenerate with them. Those within 0.3 eV can differ, since a flatter band nearby can outweigh that state.", "The rest of the states lies in shells that aren't named, such as most elements' outer s, or in no orbital, as between the atoms. Most metals' empty p shells aren't projected on, so their neighbours' counts and shares take in part of that weight.", "The empty d shell of Cs isn't projected on, so the other atoms' shares take in part of that weight.", "These states are calculated without spin–orbit coupling, which would split Cs 5p, Pt 5d and Se 4p.", "The remaining notes are on the crystal's structure and ground state.", "In our tests on compounds of Rh, Ir, Pd, Pt or Au with oxygen or a halogen, the gap in r²SCAN was typically 30 to 50% narrower than HSE06's, which may itself be too wide.", "With spin–orbit coupling a gap in r²SCAN is usually too narrow, so it needn't be nearer the real one than the gap without."], "values": {"filled_shells": {"Cs 5p": {"electrons_per_atom": 6.0, "centre_eV": -7.93, "lower_mark_eV": -8.2, "upper_mark_eV": -7.1}, "Pt 5d": {"electrons_per_atom": 8.3, "centre_eV": -1.54, "lower_mark_eV": -5.5, "upper_mark_eV": -0.2}, "Se 4p": {"electrons_per_atom": 2.2, "centre_eV": -5.8, "lower_mark_eV": -7.8, "upper_mark_eV": -2.1}, "O 2p": {"electrons_per_atom": 4.8, "centre_eV": -3.84, "lower_mark_eV": -7.2, "upper_mark_eV": -1.6}}, "shares_within_0.3_eV_of_the_valence_band_top_percent": {"Pt 5d": 61, "O 2p": 34, "Se 4p": 1, "the rest": 4}, "shares_within_0.3_eV_of_the_conduction_band_bottom_percent": {"Pt 5d": 37, "Se 4p": 23, "O 2p": 21, "the rest": 19}, "shares_of_the_highest_filled_state_percent": {"Pt 5d": 59, "O 2p": 37, "Se 4p": 1, "the rest": 3}, "shares_of_the_lowest_empty_state_percent": {"Pt 5d": 36, "Se 4p": 24, "O 2p": 20, "the rest": 20}}, "structure": {"cell": {"a": 13.668, "b": 5.354, "c": 7.617, "beta": 121.04}, "sites": [["Cs", "4i", 0.2002, 0, 0.7315], ["Pt", "2a", 0, 0, 0], ["Se", "4i", 0.4701, 0, 0.6996], ["O", "4i", 0.3889, 0, 0.1565], ["O", "8j", 0.0819, 0.2478, 0.2303]], "relaxed_in": "r²SCAN", "starting_structure": "a calculated one from the Alexandria database"}, "ground_state": {"method": "r²SCAN", "program": "our DFT code", "energy_above_hull_meV_per_atom": 74, "magnetic_order": "none"}, "notes_on_the_results": {"notes": ["The highest energy at which Cs 5p holds most of the states is −7.71 eV, with no empty range between that and the next filled states."]}, "run_times": {"this_property": ["Our DFT code, r²SCAN single point with density of states (11 atoms, 100 k-points, 1,296-point k-mesh for the density of states): 47 s on 16 vCPUs (Intel Xeon)."]}}